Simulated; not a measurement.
{"formula": "GaSe2", "space_group": "P-1", "property": "relaxed structure and formation energy", "method": {"name": "r²SCAN+rVV10", "program": "dft", "known_error": "On layered crystals in our tests, it missed measured formation enthalpies by 0.08 eV per atom and volumes by 1.9% on average. Its competing phases and elements may have used any of our builds. Put on one zero, their energies agreed within 0.13 meV per atom in nine of ten, but about one magnetic run in fifty ended in another state."}, "notes": ["The hull is built from a list of measured and predicted phases of these elements, in the same method. Most of those were relaxed by a learned potential and then loosely by DFT, which in a few left the potential's cell as it was.", "A label such as Se1 counts that element's sites, in the structure's order.", "The formation energy is relative to α-Ga and trigonal Se."], "caution": "Some of these results are doubtful; see the notes after them.", "structure": {"cell": {"a": 3.828, "b": 6.306, "c": 7.015, "alpha": 109.19, "beta": 90.65, "gamma": 91.36}, "sites": [["Ga", "2i", 0.2298, 0.3238, 0.3395], ["Se", "2i", 0.1189, 0.1734, -0.0078], ["Se", "2i", 0.2711, 0.7396, 0.4638]], "relaxed_in": "r²SCAN+rVV10", "before_relaxation": {"source": "a calculated one from the Alexandria database", "space_group": "P-1", "cell": {"a": 3.894, "b": 6.91, "c": 7.734, "alpha": 114.71, "beta": 94.79, "gamma": 90.54}, "sites": [["Ga", "2i", 0.2134, 0.3295, 0.3387], ["Se", "2i", 0.108, 0.1644, 0.002], ["Se", "2i", 0.258, 0.7295, 0.4841]]}}, "values": {"formation_energy_eV_per_atom": -0.474, "energy_above_hull_meV_per_atom": 105, "cohesive_energy_eV_per_atom": 3.29, "band_gap_eV": 1.06, "gap_is_direct": false, "least_direct_gap_eV": 1.1, "density_g_per_cm3": 4.73, "volume_Å3_per_atom": 26.64, "magnetic_order": "none", "dimensions_of_bonding": 2, "is_polar": false, "nearest_neighbours_Å": {"Ga–Se": 2.34}, "neighbours": {"Ga": "4 Se (1 at 2.34, 1 at 2.46 and 2 at 2.48 Å) [GaSe₄ tetrahedron, angles 97 to 129°]", "Se1": "1 Ga at 2.34 Å and 1 Se at 2.39 Å (Ga–Se–Se 94°)", "Se2": "3 Ga (1 at 2.46 and 2 at 2.48 Å)"}, "shortest_distances_of_other_pairs_Å": {"Ga–Ga": 3.18}, "lowest_mixture_of_other_formulas": [{"formula": "Ga2Se3", "space_group": "Cc", "share_of_atoms": 0.833, "formation_energy_eV_per_atom": -0.694, "structure_is_from": "the Materials Project"}, {"formula": "Se", "share_of_atoms": 0.167}], "energy_above_that_mixture_meV_per_atom": 105}, "notes_on_the_results": {"notes": ["DFT reaches this structure both by itself and after a learned potential has taken the relaxation's first steps. No distortion of lower symmetry was looked for, except any that an order of spins or orbitals brings, so the crystal may be unstable against one.", "Through its 4 Se, Ga shares edges with 2 Ga, and corners with 2 Ga (Ga–Se–Ga 102°).", "The strongest bonds, judged by their lengths, form layers, and the shortest contact between those is Se–Se at 3.57 Å.", "Another structure of this formula, one from the Materials Project in space group I-43m, lies 143 meV per atom above the crystal.", "No moments survive from a start with parallel spins.", "The band gap is indirect, from a point near k = (0.08, −0.53, 0.4) to a point near k = (0, 0.08, −0.01). The least direct gap lies at the zone-boundary point k = (0, 0.5, −0.5). Here k is in the reciprocal axes of the conventional cell.", "At its size, the gap in r²SCAN+rVV10 is typically 20 to 40% too narrow, by our tests, and can be under half the real one."]}, "run_times": {"relaxation_and_ground_state": ["The learned potential PET-MAD, first guess at the structure, which DFT may not use (6 atoms): 13 s on 4 vCPUs (Intel Xeon).", "r²SCAN+rVV10 single point, 2 runs (6 atoms, 54 k-points, spin-polarised): 17 s each on 4 vCPUs (AMD EPYC).", "r²SCAN+rVV10 relaxation, 6 runs (6 atoms): from 6 s (60 k-points, 2 steps) to 18 s (112 k-points, 12 steps) on 16 vCPUs, summing to 66 s.", "r²SCAN+rVV10 single point with band energies (6 atoms, 60 k-points, bands at 203 k-points): 12 s on 16 vCPUs (AMD EPYC).", "r²SCAN+rVV10 single point with band energies, 2 runs (6 atoms, 60 k-points): 13 s (bands at 47 k-points) and 13 s (bands at 45 k-points) on 4 vCPUs (AMD EPYC).", "Together these used 26 vCPU-minutes."]}}